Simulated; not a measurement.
{"material": "amorphous SiO₂/largely crystalline HfO₂ with an oxide layer of 75% Y and 25% Ti", "family": "dipole layers between amorphous silica and largely crystalline hafnia", "design": {"dopant": "Ti", "codopant": "Y", "share": 75}, "added_cations_1e14_per_cm2": {"Ti": 1.81, "Y": 5.44}, "method": "Learned potentials made this structure. NEP89 quenched the two films, and PET-MAD relaxed them, and then, with every mass set to 25 u, melted the middle of the stack at 5000 K, held it at 3200 K for 4.5 ps, cooled it to 1400 K in 9 ps and then to 100 K, and relaxed it. r²SCAN at 500 eV (PAW, Γ point, dipole correction) then relaxed it for up to 12 steps, towards 0.12 eV/Å. Atoms tagged 0 stayed where the potentials put them, and those tagged 2 moved as one body. The undoped stacks' and crystalline oxides' values were calculated beforehand in the DFT code, with the same PAW files. A threshold shift is the vacuum step of a blank, which is the same stack with a layer of HfO₂, less this stack's.", "check_against_measurements": "This method missed its check: for six elements, differences between mean shifts were 0.32 V off, where 0.25 was allowed and predicting no change gives 0.44. That supports a large change's direction, and not its size. The other quantities are unchecked. Measured with Ti alone, in other stacks: about +0.25 V for 1 nm of its oxide (Maeng et al., Applied Physics Letters 96, 082905, 2010). Measured with Y alone, in other stacks: −0.14 V for 0.1 nm of its oxide, and −0.22 V for 0.7 nm (Zheng et al., IEEE Transactions on Electron Devices, 2022).", "limits": "There is no silicon channel, gate metal or fixed charge, and the layer was put at the interface by hand. The potentials have no explicit long-range electrostatics. PET-MAD's energies favour large dipoles more than r²SCAN's do, so it probably exaggerates differences between layers. The slab's free faces can set its gap. The melt's height is fixed by an assumed volume for each oxide, which the added thickness mostly repeats.", "note": "This is one small glass. Its step scatters from glass to glass by 0.6 to 1.2 V, depending on the layer, so only the mean of many is a prediction. A state's shares are as the DFT code divides it among the atoms, and another division would give other shares.", "zero_of_the_shifts": "The blank only adds HfO₂ to HfO₂, which should shift nothing, yet its vacuum step lies 0.26 ± 0.05 V from that of the stack with no layer, for an unknown cause. So the zero of these shifts is unsure by about that much, and those from the blank were mostly more negative than the measured ones. This layer's mean shift is negative from the blank and positive from the stack with no layer, so the calculation doesn't show which way it moves a threshold.", "threshold_shift_of_all_cells_V": {"mean": -0.217, "standard_error": 0.07, "cells": 128, "mean_from_the_stack_with_no_layer": 0.047}, "r2SCAN": {"vacuum_step_hafnia_less_silica_eV": -1.049, "slab_gap_eV": 3.035, "highest_filled_state_shares": {"O": 0.95, "Si": 0.03, "Hf": 0.0, "Y": 0.02, "Ti": 0.0}, "lowest_empty_state_shares": {"O": 0.2, "Si": 0.0, "Hf": 0.04, "Y": 0.01, "Ti": 0.75}, "threshold_shift_V": -0.241, "largest_force_left_eV_per_angstrom": 0.101, "dopants": {"Ti": {"effective_coordination_number": 4.17, "oxygen_bond_angstrom": 1.854, "share_of_its_oxygens_on_Si": 0.22, "share_of_its_oxygens_on_Hf": 0.67}, "Y": {"effective_coordination_number": 5.14, "oxygen_bond_angstrom": 2.258, "share_of_its_oxygens_on_Si": 0.46, "share_of_its_oxygens_on_Hf": 0.54}}, "Si_O_Si_bridges": 42, "oxygens_on_one_Si": 12, "O_O_bonds": 0}, "structure_from_the_learned_potentials": {"cell_angstrom": [10.5, 10.5, 29.0], "elements": "O O O Si O Si Si Si Si O O O Si O O Si O O Si O Si O O Si O Si O Si O Si O O O O O Si O O Si O Si O O O O O O Si O O O O O O O Si O Si Si Si Si O Si O O O O O Si O O O O Hf O Hf Hf O O O O O O O O O Hf Hf O O O Hf O Hf O O O O Hf O Hf O O O Hf O Hf Hf O O O O Hf Hf Hf O Hf Hf O Hf O O O Hf Hf Hf O O O Hf O Hf O O O O O O O O Hf O O O O O Y Y O O Y O O O Ti O Y O Ti Y O O Y O O", "tags": "101001111001011111000011000010001111110101010010000100011110101101010100221221221222211121211122222122112111212212211112111122121221112121111222111111111111111111111", "positions_angstrom": [[0.529, 3.938, 10.159], [8.64, 5.703, 7.55], [2.002, 9.713, 9.305], [5.654, 4.928, 6.74], [6.681, 10.021, 8.85], [5.371, 0.389, 8.74], [7.698, 5.897, 13.077], [3.331, 6.442, 11.397], [1.56, 4.817, 9.29], [6.353, 4.644, 8.187], [8.553, 8.902, 7.432], [9.056, 5.247, 13.741], [1.719, 0.686, 8.531], [5.51, 0.682, 15.629], [4.505, 5.568, 12.091], [8.344, 1.498, 12.147], [4.338, 9.639, 8.391], [9.144, 2.243, 10.899], [2.967, 1.622, 5.962], [2.766, 3.223, 5.651], [8.082, 9.222, 8.929], [2.188, 3.916, 8.02], [7.757, 7.716, 9.502], [0.245, 2.487, 10.772], [8.873, 7.211, 5.403], [7.969, 4.474, 8.397], [9.904, 9.843, 5.391], [2.728, 4.519, 6.604], [10.162, 7.204, 10.525], [0.227, 0.651, 5.932], [0.451, 7.987, 6.772], [4.494, 1.259, 5.468], [5.015, 2.929, 11.908], [9.212, 9.955, 9.776], [6.911, 4.656, 12.386], [3.268, 8.63, 9.046], [1.14, 1.492, 9.814], [3.572, 6.315, 15.189], [8.563, 2.838, 6.009], [0.777, 2.212, 12.305], [8.208, 5.837, 5.979], [4.814, 1.034, 10.109], [2.876, 1.287, 7.556], [4.491, 0.492, 12.726], [8.455, 3.114, 7.623], [5.592, 3.574, 5.875], [2.605, 5.409, 10.379], [9.53, 8.482, 6.218], [0.432, 0.506, 7.547], [6.58, 5.996, 5.932], [1.726, 0.815, 5.27], [9.475, 0.265, 12.519], [4.114, 5.325, 6.866], [0.811, 6.047, 8.558], [7.326, 1.817, 5.594], [8.647, 6.656, 10.362], [2.445, 8.589, 15.02], [0.438, 0.793, 13.073], [2.454, 7.07, 14.353], [1.43, 6.865, 7.306], [5.3, 1.344, 11.643], [1.761, 5.754, 6.155], [5.375, 4.293, 12.707], [8.382, 5.065, 9.872], [8.563, 4.352, 5.323], [2.5, 7.041, 12.697], [5.712, 1.647, 7.707], [3.587, 7.807, 10.438], [5.797, 2.002, 6.136], [6.905, 0.978, 11.63], [2.737, 7.598, 7.937], [9.898, 2.016, 5.628], [8.247, 3.064, 21.917], [9.721, 10.063, 23.302], [4.387, 8.149, 19.514], [9.723, 3.063, 23.302], [1.884, 8.313, 22.198], [7.289, 4.389, 16.469], [0.517, 4.811, 23.669], [2.997, 6.563, 21.914], [8.078, 0.883, 16.299], [5.718, 6.565, 21.72], [8.576, 1.314, 23.73], [3.324, 4.813, 23.728], [8.245, 6.566, 21.918], [5.563, 8.42, 16.138], [5.595, 3.005, 19.583], [0.95, 1.983, 16.385], [0.516, 8.314, 23.672], [10.469, 1.298, 17.971], [5.716, 10.063, 21.721], [5.267, 9.964, 19.65], [4.407, 4.783, 19.92], [0.724, 6.573, 19.612], [0.47, 3.062, 21.714], [5.765, 1.313, 23.677], [2.999, 3.063, 21.913], [8.576, 8.315, 23.73], [4.47, 3.062, 23.304], [6.994, 1.349, 20.094], [7.134, 1.314, 22.206], [3.323, 1.314, 23.727], [6.383, 2.209, 17.793], [1.55, 8.395, 20.12], [7.135, 4.814, 22.204], [9.562, 5.873, 16.643], [5.572, 6.482, 19.57], [0.66, 10.113, 19.35], [0.468, 10.062, 21.715], [1.857, 6.498, 17.916], [0.468, 6.564, 21.715], [8.577, 4.816, 23.729], [8.091, 8.44, 18.534], [7.132, 8.315, 22.207], [1.886, 4.812, 22.198], [4.436, 1.355, 19.544], [3.068, 4.807, 18.384], [4.458, 1.393, 17.271], [6.965, 4.721, 19.858], [4.468, 10.063, 23.305], [1.305, 9.381, 17.573], [4.231, 3.344, 17.781], [1.509, 3.44, 17.83], [8.268, 4.934, 18.132], [1.885, 1.314, 22.198], [9.721, 6.564, 23.301], [9.131, 10.092, 19.252], [5.765, 4.813, 23.674], [8.409, 8.737, 16.516], [4.468, 6.562, 23.304], [5.72, 3.062, 21.72], [8.188, 1.206, 18.28], [1.772, 4.749, 20.048], [4.522, 6.167, 17.774], [3.323, 8.313, 23.726], [8.091, 6.861, 11.872], [0.516, 1.314, 23.669], [8.907, 3.031, 18.695], [0.737, 0.851, 14.655], [6.851, 8.331, 20.13], [0.353, 3.122, 19.463], [2.996, 10.064, 21.914], [8.245, 10.064, 21.917], [5.764, 8.313, 23.679], [0.126, 3.465, 15.414], [2.866, 1.483, 16.022], [6.976, 2.562, 15.268], [3.427, 8.124, 17.305], [6.892, 6.682, 14.196], [9.89, 7.665, 18.607], [0.079, 7.979, 16.482], [9.88, 5.082, 19.425], [1.486, 10.161, 12.568], [7.123, 6.66, 18.158], [6.745, 9.742, 16.179], [5.326, 4.051, 14.326], [0.255, 9.159, 10.899], [4.039, 10.086, 17.922], [10.172, 5.154, 15.106], [5.697, 5.925, 15.737], [0.936, 6.542, 14.804], [1.409, 1.365, 20.065], [3.082, 0.061, 14.215], [8.153, 2.268, 13.522], [6.682, 9.991, 18.086]]}, "structure_after_r2SCAN": {"cell_angstrom": [10.5, 10.5, 29.0], "elements": "O O O Si O Si Si Si Si O O O Si O O Si O O Si O Si O O Si O Si O Si O Si O O O O O Si O O Si O Si O O O O O O Si O O O O O O O Si O Si Si Si Si O Si O O O O O Si O O O O Hf O Hf Hf O O O O O O O O O Hf Hf O O O Hf O Hf O O O O Hf O Hf O O O Hf O Hf Hf O O O O Hf Hf Hf O Hf Hf O Hf O O O Hf Hf Hf O O O Hf O Hf O O O O O O O O Hf O O O O O Y Y O O Y O O O Ti O Y O Ti Y O O Y O O", "tags": "101001111001011111000011000010001111110101010010000100011110101101010100221221221222211121211122222122112111212212211112111122121221112121111222111111111111111111111", "positions_angstrom": [[0.592, 3.966, 10.197], [8.64, 5.703, 7.55], [2.044, 9.721, 9.276], [5.654, 4.928, 6.74], [6.681, 10.021, 8.85], [5.369, 0.37, 8.686], [7.718, 5.881, 12.972], [3.404, 6.487, 11.277], [1.585, 4.827, 9.274], [6.353, 4.644, 8.187], [8.553, 8.902, 7.432], [9.094, 5.192, 13.536], [1.719, 0.686, 8.531], [5.454, 0.675, 15.401], [4.562, 5.62, 11.985], [8.34, 1.503, 12.008], [4.358, 9.634, 8.262], [9.166, 2.257, 10.793], [2.967, 1.622, 5.962], [2.766, 3.223, 5.651], [8.082, 9.222, 8.929], [2.188, 3.916, 8.02], [7.752, 7.708, 9.463], [0.267, 2.501, 10.745], [8.873, 7.211, 5.403], [7.969, 4.474, 8.397], [9.904, 9.843, 5.391], [2.728, 4.519, 6.604], [10.168, 7.185, 10.488], [0.227, 0.651, 5.932], [0.451, 7.987, 6.772], [4.494, 1.259, 5.468], [5.02, 2.968, 11.716], [9.212, 9.943, 9.777], [6.922, 4.663, 12.253], [3.313, 8.654, 8.982], [1.157, 1.498, 9.803], [3.535, 6.259, 14.982], [8.563, 2.838, 6.009], [0.759, 2.196, 12.283], [8.208, 5.837, 5.979], [4.746, 0.995, 10.03], [2.876, 1.287, 7.556], [4.524, 0.54, 12.631], [8.455, 3.114, 7.623], [5.592, 3.574, 5.875], [2.69, 5.444, 10.275], [9.53, 8.482, 6.218], [0.432, 0.506, 7.547], [6.58, 5.996, 5.932], [1.726, 0.815, 5.27], [9.449, 0.254, 12.402], [4.114, 5.325, 6.866], [0.811, 6.047, 8.558], [7.326, 1.817, 5.594], [8.651, 6.658, 10.32], [2.452, 8.577, 14.854], [0.4, 0.759, 12.993], [2.448, 7.073, 14.171], [1.43, 6.865, 7.306], [5.299, 1.374, 11.517], [1.761, 5.754, 6.155], [5.385, 4.306, 12.558], [8.397, 5.061, 9.861], [8.563, 4.352, 5.323], [2.522, 7.097, 12.525], [5.712, 1.647, 7.707], [3.71, 7.846, 10.351], [5.797, 2.002, 6.136], [6.902, 1.01, 11.458], [2.737, 7.598, 7.937], [9.898, 2.016, 5.628], [8.204, 3.084, 21.642], [9.677, 10.083, 23.027], [4.342, 8.162, 19.266], [9.679, 3.083, 23.027], [1.84, 8.332, 21.924], [7.258, 4.386, 16.261], [0.473, 4.831, 23.395], [2.953, 6.582, 21.639], [8.038, 0.86, 16.059], [5.674, 6.584, 21.445], [8.532, 1.334, 23.456], [3.281, 4.833, 23.453], [8.202, 6.586, 21.643], [5.485, 8.434, 15.91], [5.566, 3.038, 19.314], [0.93, 1.967, 16.192], [0.472, 8.333, 23.398], [10.412, 1.328, 17.775], [5.673, 10.083, 21.446], [5.223, 9.97, 19.39], [4.364, 4.798, 19.673], [0.676, 6.589, 19.336], [0.427, 3.082, 21.439], [5.721, 1.332, 23.402], [2.955, 3.083, 21.639], [8.533, 8.335, 23.456], [4.427, 3.082, 23.029], [6.966, 1.369, 19.823], [7.09, 1.334, 21.931], [3.28, 1.334, 23.452], [6.346, 2.214, 17.519], [1.494, 8.408, 19.841], [7.092, 4.834, 21.929], [9.574, 5.834, 16.39], [5.528, 6.495, 19.312], [0.601, 10.139, 19.107], [0.424, 10.082, 21.44], [1.803, 6.506, 17.647], [0.425, 6.583, 21.44], [8.534, 4.836, 23.455], [8.032, 8.446, 18.247], [7.088, 8.334, 21.932], [1.842, 4.831, 21.924], [4.421, 1.382, 19.285], [3.023, 4.813, 18.132], [4.427, 1.405, 17.041], [6.93, 4.752, 19.598], [4.424, 10.082, 23.03], [1.22, 9.407, 17.319], [4.213, 3.37, 17.531], [1.472, 3.449, 17.593], [8.259, 4.974, 17.879], [1.841, 1.333, 21.923], [9.678, 6.583, 23.027], [9.081, 10.077, 18.973], [5.722, 4.832, 23.4], [8.348, 8.726, 16.237], [4.425, 6.582, 23.03], [5.676, 3.082, 21.445], [8.146, 1.213, 18.026], [1.737, 4.771, 19.783], [4.464, 6.188, 17.547], [3.28, 8.333, 23.451], [8.077, 6.91, 11.812], [0.472, 1.334, 23.395], [8.852, 3.06, 18.401], [0.637, 0.731, 14.576], [6.806, 8.342, 19.854], [0.298, 3.138, 19.21], [2.952, 10.083, 21.64], [8.201, 10.084, 21.643], [5.72, 8.333, 23.404], [0.18, 3.43, 15.151], [2.84, 1.522, 15.79], [6.924, 2.564, 15.092], [3.371, 8.138, 17.097], [6.948, 6.644, 14.124], [9.807, 7.622, 18.327], [0.032, 8.002, 16.211], [9.845, 5.075, 19.202], [1.476, 10.159, 12.469], [7.055, 6.668, 17.869], [6.69, 9.733, 15.9], [5.304, 4.036, 14.16], [0.286, 9.13, 10.832], [3.96, 10.11, 17.691], [10.228, 5.124, 14.879], [5.653, 5.899, 15.583], [0.91, 6.579, 14.551], [1.385, 1.381, 19.803], [3.106, 0.058, 14.076], [8.133, 2.275, 13.372], [6.622, 9.994, 17.816]]}, "run_times": ["melt and quench of 2 cells with the learned potential PET-MAD, 64 runs (165 atoms): 2,120 to 9,281 s each on 4 vCPUs (AMD EPYC, Intel Xeon).", "r²SCAN relaxation, 128 runs (165 atoms): 113 to 1,138 s each on 16 vCPUs (AMD EPYC, Intel Xeon).", "HSE06 single point, 4 runs (165 atoms): 720 to 931 s each on 16 vCPUs (Intel Xeon)."]}